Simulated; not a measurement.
{"formula": "CuZn2InSe4", "space_group": "I-42m", "property": "point defect", "of": {"defect": "Cu vacancy"}, "method": {"name": "r²SCAN supercell at one k-point, searched from several starting structures in PBEsol, corrected for its size, and set against HSE06's band edges", "program": "VASP 6.6.1, with our DFT code for the band edges and the permittivity, and pydefect 0.10.1 for the correction", "known_error": "This sort of defect wasn't checked systematically, but donors' levels deeper than 0.1 eV were 0.4 eV from measured ones on average, and anion vacancies' 0.6 eV; formation energies were 0.5 eV off for Schottky and Frenkel pairs, nearly all in halides, and a like calculation of neutral oxygen vacancies was 0.8 eV off."}, "notes": ["Charges from +1 to −1 were calculated, in a supercell of 48 atoms whose images lie 10.7 Å apart. There, at one mean-value k-point, away from Γ, VASP relaxed six defect structures with PBEsol, and then, with r²SCAN, the best at each charge that the defect held. A relaxation stops, often at its first step in the second functional, once it is predicted to gain under 4 meV more in the first or 8 meV in the second, and that gain is counted. One that runs out of steps may have up to 50 meV left. The size correction (after Kumagai and Oba) uses a static permittivity of 11.0 to 11.2 by axis.", "The remaining notes are on the crystal's structure and ground state.", "r²SCAN puts Cu's and Ag's filled d levels too high, so such a compound's gap is typically 0.6 to 1.1 eV too narrow, and can close."], "structure": {"cell": {"a": 5.735, "c": 11.497}, "sites": [["Cu", "2a", 0, 0, 0], ["Zn", "4d", 0, 0.5, 0.25], ["In", "2b", 0, 0, 0.5], ["Se", "8i", 0.2356, 0.2356, 0.1284]], "relaxed_in": "r²SCAN", "starting_structure": "a calculated one from the Materials Project"}, "values": {"host_band_gap_eV": 1.43, "stable_charges": [0, -1], "transition_levels": [{"charges": "0/-1", "above_valence_band_eV": 0.06, "below_conduction_band_eV": 1.37, "kind": "shallow acceptor"}], "formation_energy_with_fermi_level_at_valence_band_top_eV": {"0": 0.78, "-1": 0.84}, "formation_energy_with_fermi_level_in_mid_gap_eV": 0.13, "growth_for_these_energies": {"favours_the_defect": "most", "chemical_potentials_from_elements_at_0_K_eV": {"Cu": -0.41}, "in_equilibrium_with": ["the phases into which the crystal would decompose, in its place", "solid ZnSe from the Materials Project", "solid Cu₂InSe₃ from OQMD", "solid ZnIn₂Se₄ from the Materials Project"]}, "opposite_growth": {"chemical_potentials_from_elements_at_0_K_eV": {"Cu": 0.0}, "in_equilibrium_with": ["the phases into which the crystal would decompose, in its place", "elemental Cu"], "adds_to_formation_energy_eV": 0.42}}, "ground_state": {"method": "r²SCAN", "program": "our DFT code", "energy_above_hull_meV_per_atom": 5, "magnetic_order": "none"}, "notes_on_the_results": {"notes": ["Aligned by the mean electrostatic potential, HSE06's valence-band top lies 0.54 eV below r²SCAN's, and its conduction-band bottom 0.18 eV above r²SCAN's, whose gap is 0.71 eV with the supercell's settings. Unless it is said below, a deep level stays put while those edges move, so its depth changes by that edge's shift.", "The level (0/−1) is shallow: no deeper state of its hole was found by a search that began in PBEsol, and a hydrogen-like model with a calculated band mass of 0.58 free-electron masses binds it by roughly 0.064 eV.", "At a charge of −1, its 4 nearest Se (at first 2.41 Å away) move about 0.1 Å inwards.", "These energies put the crystal 5 meV per atom above its competing phases of other formulas, which is within the functional's error, so it is taken as level with them, which narrows the chemical potentials' range or fixes them.", "With the Fermi level less than 0.59 eV below the conduction-band bottom its energy is below zero, so it would form until it had pushed the Fermi level back."]}, "run_times": {"this_property": ["Our DFT code, r²SCAN single point (8 atoms, 75 k-points): 10 s on 4 vCPUs (AMD EPYC).", "Our DFT code, HSE06 single point (8 atoms, 75 k-points): 33 s on 16 vCPUs (AMD EPYC).", "Our DFT code, r²SCAN single point with band energies (8 atoms, 5×5×5 k-mesh, bands at 4 k-points): 12 s on 4 vCPUs (AMD EPYC).", "Our DFT code, r²SCAN DFPT Γ-point phonons, permittivity and Born charges with their ground state (8 atoms, 200 k-points, further k-points of its own for the field's response): 70 s on 16 vCPUs (AMD EPYC).", "pydefect, finite-size charge corrections, 5 runs: 2 s each on 4 vCPUs, summing to 10 s.", "Its runs, timed or not, include those on the perfect crystal, and any on an element, but not those behind its hull of competing phases."]}}